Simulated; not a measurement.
{"fragment": "Ta(HF)N", "formula": "TaHNF", "face": "ε-TaN(10-11)", "about": "Part of a network of reactions for the thermal atomic layer deposition of TaN on itself. The slab was cut from the crystal at rev-vdW-DF2's lattice (a = 5.210, c = 2.913 Å), and is 9.2 Å thick, with its lowest 58% of atoms held and N outermost. In rev-vdW-DF2 it had the lowest surface energy of 12 endings with the film's own formula, of 4 low-index faces that aren't polar, each in its smallest cell. In rev-vdW-DF2's tests of this slab with Cl, CO and an adatom, a finer k-mesh than the energies' moved an energy of adsorption by up to 0.02 eV (0.7%), a wider cell (where the site was the same) by 0.006 eV (0.3%), and more held layers by 0.03 eV (1.1%), where the percentages are of those energies' mean size. Vibrations are taken on a rigid slab, so by the reduced mass the stretch of a bond to one of its N, other than H's, can be a quarter or more too low. The film is taken to be this form of the crystal, though it may grow in another, or be amorphous.", "method": "Plane-wave PAW DFT. rev-vdW-DF2 made the structures and vibrations, from starts that learned potentials proposed, and r²SCAN+rVV10, optB88-vdW and RPBE are single points on those structures. optB88-vdW is close kin to rev-vdW-DF2, so their agreement shows little, and RPBE has no dispersion, so it binds large fragments too weakly. A star marks what is adsorbed. Each fragment is alone in its cell on a clean face, where a film that grows is crowded and rough. Energies are electronic, with no zero-point energy unless they say so. The slab is Ta48N48, with its lowest 56 atoms held, in a cell of 1.12 nm² by 25 Å, with a dipole correction. Its k-mesh is 2×2 shifted for structures and 3×3 shifted for energies, which are extrapolated from a Gaussian smearing of 0.2 eV. Each energy had a search for lower electronic states. rev-vdW-DF2's also tested for a magnet, and the other methods have spin only where it found one. Free molecules and solids were relaxed in rev-vdW-DF2 too, in cells and meshes of their own, and each method has one cutoff for them and the slab. Atoms count as bonded within 1.22 times the sum of their covalent radii plus 0.1 Å, and hollows of different stacking aren't told apart. Wavenumbers are with the slab held still, so by the reduced mass the stretch of a bond to one of its atoms is too low, by up to about half where that atom is much the lighter.", "search": "The learned potential PET-MAD relaxed 112 starts, which were made by docking it at random sites. It then tried 64 changes to the lowest. Another learned potential relaxed 144 more starts. DFT relaxed 3 of the proposed structures.", "known_errors": ["Against 9 binding energies of H, O and small molecules on Ru, Rh and Ir, derived from measurements, the mean absolute error was 0.33 eV (29% of the mean size) in rev-vdW-DF2, 0.49 (43%) in r²SCAN+rVV10, 0.33 (29%) in optB88-vdW and 0.29 (25%) in RPBE. In rev-vdW-DF2, all of them were too strong. RPBE's error is mostly that of NH₃ and two alkanes, which it binds too weakly or not at all. In rev-vdW-DF2, 7 differences between them of over 0.2 eV (0.61 on average) were 25% off, and 100% had the right sign. So rev-vdW-DF2 missed our pass mark (0.2 eV and 25%, with differences under 50% off and 85% right in sign). Trends between faces are barely tested. No measured case had a halogen, a precursor or a large ligand, or was on Mo or a compound.", "In all 26 whole reactions that were checked against tabulated enthalpies (of metal halides, carbonyls and RuO₄), all four methods put the way from the gaseous precursor to the film too far uphill, by a mean 1.6 to 1.9 eV a molecule (47% to 57% of the mean size). Their spread doesn't show this error, and how it's shared among the steps is unknown.", "A random 75 early fragments were searched again, about three times as hard and from another seed. In rev-vdW-DF2 that found a state over 0.1 eV lower (3% of a mean formation energy) in 6 of them, by at most 0.8 eV. The larger ones among them had had about 50 to 65 starts on PET-MAD, where later ones have 112."], "first_starts_that_became_something_else_on_PET-MAD": {"TaNF* + H*": 58, "TaHNF*": 36, "Ta(NH)F*": 12, "TaF* + NH*": 1}, "formation_energy_eV": {"reaction": "Ta(solid) + HF(g) + NH3(g) → Ta(HF)N* + 1.5 H2(g)", "rev-vdW-DF2": -0.18, "r²SCAN+rVV10": -0.23, "optB88-vdW": -0.32, "RPBE": 0.5, "range": "0.82 eV, 267% of their mean size (0.14 eV without RPBE)", "signs": "differ, but only by RPBE's"}, "in_rev-vdW-DF2": {"bonded": "Ta to 2 N and 4 Ta; N to 1 Ta", "bonds_to_the_slab_Å": {"Ta1–N(s)": [2.04, 2.2], "Ta1–Ta(s)": [2.82, 2.9, 2.98, 3.28], "N4–Ta(s)": [2.02]}, "own_bonds_Å": {"Ta1–F2": 2.29, "F2–H3": 1.02, "Ta1–N4": 1.9}, "bader_charge_e": -0.01, "bader_charges_e": {"Ta1": 1.49, "F2": -0.74, "H3": 0.53, "N4": -1.3}, "work_function_eV": {"clean": 4.28, "with_it": 4.26}, "d_band_centre_of_the_bonded_atoms_when_clean_eV": 0.95, "largest_move_of_a_slab_atom_Å": 0.21, "wavenumbers_cm-1": "83 87 113 131 167 176 218 500 522 680 718 2282", "structure_Å": "Ta1 0.00 0.00 0.98; F2 -1.84 0.12 2.33; H3 -2.37 0.36 1.49; N4 0.93 1.65 1.06; Ta(s) -1.69 -0.06 -1.27; Ta(s) 0.30 2.46 -0.68; Ta(s) 0.32 -2.70 -0.85; N(s) 0.36 0.39 -0.99; Ta(s) 2.49 -0.13 -0.50; N(s) -1.18 -1.64 0.10"}, "doubts": ["Some of these results are doubtful; see the notes after them."], "notes_on_the_results": {"doubts": ["In DFT 2 of its 3 starts didn't stay whole, and the lowest of those became TaNF* + H*, so this minimum may be a high and short-lived one, whose energy is no guide to how strongly the face binds it."]}, "run_times": ["a search for a fragment's poses with the learned potential PET-MAD (100 atoms): 838 s on 16 vCPUs (AMD EPYC).", "relaxations with a learned potential, and not DFT (100 atoms): 25 s on one shared H100.", "rev-vdW-DF2 relaxation of a slab, 4 runs (96 to 100 atoms): 72 to 1,234 s each on 16 vCPUs (AMD EPYC, Intel Xeon).", "rev-vdW-DF2 single point on a slab, with a search for lower electronic states, 3 runs (96 to 100 atoms): 51 to 1,028 s each on 16 vCPUs (AMD EPYC, Intel Xeon).", "r²SCAN+rVV10 single point on a slab, with a search for lower electronic states, 2 runs (96 to 100 atoms): 495 to 514 s each on 16 vCPUs (Intel Xeon).", "optB88-vdW single point on a slab, with a search for lower electronic states, 2 runs (96 to 100 atoms): 78 to 178 s each on 16 vCPUs (AMD EPYC, Intel Xeon).", "RPBE single point on a slab, with a search for lower electronic states, 2 runs (96 to 100 atoms): 79 to 153 s each on 16 vCPUs (AMD EPYC, Intel Xeon).", "rev-vdW-DF2 force constants of an adsorbate by finite differences in the DFT code (100 atoms): 1,490 s on 16 vCPUs (Intel Xeon)."]}